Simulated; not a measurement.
{"formula": "CaLaAgTe3", "space_group": "P2_1/m", "property": "point defect", "of": {"defect": "Li on Ca's site"}, "method": {"name": "HSE06 supercell at one k-point, with the atoms held where r²SCAN+rVV10 left them after a search in PBEsol, and corrected for its size", "program": "VASP 6.6.1, with our DFT code for the band gap and the permittivities, and pydefect 0.10.1 for the correction"}, "notes": ["Charges from +1 to −1 were calculated, in a supercell of 48 atoms whose images lie 11.7 Å apart. There, at one mean-value k-point, away from Γ, VASP relaxed eight defect structures with PBEsol, and then, with r²SCAN+rVV10, the best at each charge that the defect held. A relaxation stops, often at its first step in the second functional, once it is predicted to gain under 4 meV more in the first or 8 meV in the second, and that gain is counted. One that runs out of steps may have up to 50 meV left. The size correction (after Kumagai and Oba) uses a static permittivity of 12.6 to 17.5 by axis.", "Only the nearest neighbours are listed, so longer bonds may be left out.", "The remaining notes are on the crystal's structure and ground state.", "r²SCAN+rVV10 puts Cu's and Ag's filled d levels too high, so such a compound's gap is typically 0.6 to 1.1 eV too narrow, and can close.", "With spin–orbit coupling a gap in r²SCAN+rVV10 is usually too narrow, so it needn't be nearer the real one than the gap without."], "caution": "Some of these results are doubtful; see the notes after them.", "values": {"host_band_gap_eV": 1.25, "stable_charges": [0, -1], "further_charges_may_be_stable": true, "transition_levels": [{"charges": "0/-1", "above_valence_band_eV": null, "below_conduction_band_eV": null}]}, "structure": {"cell": {"a": 8.944, "b": 4.37, "c": 9.805, "beta": 102.97}, "sites": [["Ag", "2e", 0.0803, 0.25, 0.0794], ["Ca", "2e", 0.6685, 0.25, 0.6651], ["La", "2e", 0.1865, 0.25, 0.7419], ["Te", "2e", 0.0867, 0.25, 0.3697], ["Te", "2e", 0.5815, 0.25, 0.3374], ["Te", "2e", 0.7459, 0.25, 0.9963]], "relaxed_in": "r²SCAN+rVV10", "starting_structure": "a calculated one from the Alexandria database"}, "ground_state": {"method": "r²SCAN+rVV10", "program": "our DFT code", "energy_above_hull_meV_per_atom": 21, "magnetic_order": "none"}, "notes_on_the_results": {"notes": ["VASP then ran HSE06 on two of the defect's structures and on the perfect cell, with the atoms held. Those are the states that were stable in r²SCAN or might become so, and the hybrid hasn't tested any other charge. The valence-band top is the perfect cell's highest level, moved by r²SCAN's step from its k-point to the true top, and the gap of 1.3 eV is HSE06's by our DFT code. These values leave out spin–orbit coupling, which narrows the ground state's gap by 0.20 eV.", "As the Fermi level rises through the gap, the defect's charge goes from 0 to −1. (0/−1) isn't settled: at a charge of 0, not every starting structure settled in the search for a distortion that traps its hole. It isn't known whether the defect can turn positive.", "Counting from the valence-band top, the study from r²SCAN+rVV10's energies, in the same gap, has (0/−1) not settled.", "At a charge of −1, it has 6 Te at 2.98 to 3.25 Å and 2 Ag at 3.73 to 3.77 Å, where Ca had 6 Te at 3.12 to 3.17 Å and 2 Ag at 3.68 Å.", "In HSE06 some of the charge is in a band at a charge of 0, so that state is left out.", "Much of the conduction-band bottom lies on La, whose 4f levels r²SCAN+rVV10 misplaces, so the defect's levels are less sure than usual.", "These further numbers aren't settled. A state at a charge of 0 isn't counted, since some of the charge is in a band. If it is counted, then by HSE06's own states, at 0 and −1, (0/−1) lies 0.02 eV above the valence-band top. The energy of so spread a hole depends on the cell. At its one k-point, the perfect crystal's highest filled level lies 0.25 eV below the valence-band top, and the hole gains up to 0.09 eV by exchange with itself."], "on_the_method": {"known_error": "Only two deep acceptors' levels were checked, which were 0.06 and 0.13 eV deeper than measured."}}, "run_times": {"this_property": ["Our DFT code, r²SCAN single point, 2 runs (12 atoms): 14 s (24 k-points) and 23 s (100 k-points) on 4 vCPUs (AMD EPYC).", "Our DFT code, r²SCAN single point with band energies, 2 runs (12 atoms, 72 k-points): 11 s (bands at 33 k-points) and 19 s (bands at 124 k-points) on 16 vCPUs (AMD EPYC).", "Our DFT code, r²SCAN single point with band energies, 2 runs (12 atoms): 15 s (48 k-points, bands at 4 k-points) and 20 s (72 k-points, bands at 22 k-points) on 4 vCPUs.", "Our DFT code, HSE06 single point with band energies (12 atoms, 48 k-points, bands at 3 k-points): 2.3 min on 32 vCPUs (Intel Xeon).", "Our DFT code, HSE06 single point (12 atoms, 48 k-points): 97 s on 32 vCPUs (Intel Xeon).", "Our DFT code, r²SCAN DFPT Γ-point phonons, permittivity and Born charges with their ground state (12 atoms, 72 k-points, further k-points of its own for the field's response): 1.9 min on 16 vCPUs (AMD EPYC).", "pydefect, finite-size charge corrections, 10 runs: 2 to 3 s each on 4 vCPUs, summing to 22 s.", "Its runs, timed or not, include those on the perfect crystal, and the semilocal search for the defect's structures."]}}